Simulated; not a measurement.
{"material": "amorphous Al₀.₅In₀.₅O₁.₂₉N₀.₁₄ on GaN", "family": "amorphous insulators on GaN and silicon carbide", "design": {"channel": "GaN", "host": "Al", "guest": "In", "share": 0.5, "nitrogen": 0.1}, "what": "one periodic stack of amorphous Al₀.₅In₀.₅O₁.₂₉N₀.₁₄ and GaN(0001), with two interfaces", "formula": "Al26Ga120In26H18N128O75", "method": "Quenched from the melt with the learned potential PET-MAD, and partly relaxed in r²SCAN with the channel's inner planes held. The barriers use this stack's line-up, HSE06 edges for the channel, and dielectric-dependent PBE0 edges for the vibrating glass. The channel is two mirrored halves, whose backs are capped with hydrogen and face each other across a gap.", "check_against_measurements": {"summary": "Barriers for holes were compared with 18 photoemission values from three groups, mostly of simple oxides on GaN. A change of insulator within one group's values was 0.63 eV off, against 1.03 eV for predicting no change, but among the metal oxides alone it was hardly better than predicting no change. Barriers for electrons failed the same check (1.6 eV off, no better than no change), and oxynitrides, the interface's own dipole and the other properties are unchecked.", "properties": {"barrier for holes": {"bar": "missed, with an error in a change of 0.63 eV, where 0.5 was allowed and predicting no change gives 1.03", "least_change_taken_as_resolved": "0.65 eV"}}, "failed": {"barrier for electrons": "an error in a change of 1.63 eV, against a bar of 0.50 and 1.60 for predicting no change"}}, "caveats": ["By our own rule, a cell is partly crystallised if its cations' strongest Bragg peak is over half a perfect crystal's. Glassy ones have 0.15 to 0.4 of it, and some lie between.", "The hybrid's gaps of these glasses can miss those of real films by about 2 eV either way. Silica's is 9.9 eV against a measured 8.9 (Afanas'ev and Stesmans, 2000), and MgO's barriers on GaN are 2.3 eV for holes and 0.1 for electrons, against a measured 1.2 and 2.8 (Supardan and colleagues, 2019)."], "caution": "Some of these results are doubtful; see the notes after them.", "against_photoemission": "This very pair wasn't compared. In the check's Al₂O₃ on GaN, the insulator's conduction edge over the channel's valence edge is 0.13 eV above the median of 3 series of measurements (whose values span 0.8 eV), and the barrier for holes is within 0.1 eV of the median of 2 series of measurements (whose values span 0.8 eV). In the check's Al₀.₆₄Ti₀.₃₆O₁.₆₈ on GaN, the insulator's conduction edge over the channel's valence edge is 1.55 eV above one group's measured value, and the barrier for holes is 0.66 eV above one group's measured value. Nitrogen moves the valence edge, and this design may miss by another amount.", "quench_ps": 13.8, "partly_crystallised": false, "strongest_bragg_peak_of_the_cations": 0.213, "barriers_ev": {"electrons": -0.612, "holes": 0.874}, "r2scan_gap_at_one_k_point_ev": 1.057, "largest_force_left_ev_angstrom": 0.079, "structure_from_learned_potential": {"lattice_angstrom": [[9.567, 5.524, 0.0], [-9.567, 5.524, 0.0], [0.0, 0.0, 46.793]], "sites_fractional": [["Ga", 0.9985, 0.496, 0.5992], ["Ga", 0.1616, 0.8288, 0.6027], ["Ga", 0.0004, 0.0007, 0.5998], ["Ga", 0.1697, 0.3338, 0.5985], ["Ga", 0.3311, 0.6679, 0.5993], ["Ga", 0.3319, 0.1708, 0.5986], ["Ga", 0.5051, 0.5048, 0.5989], ["Ga", 0.6697, 0.8406, 0.6004], ["Ga", 0.5015, 0.0075, 0.5996], ["Ga", 0.6699, 0.3386, 0.5974], ["Ga", 0.8351, 0.6686, 0.5999], ["Ga", 0.8394, 0.1679, 0.6], ["N", 0.1641, 0.6665, 0.5863], ["N", 0.3299, 0.9987, 0.5877], ["N", 0.1648, 0.1661, 0.5849], ["N", 0.3371, 0.5037, 0.5861], ["N", 0.4998, 0.8378, 0.5869], ["N", 0.5012, 0.3355, 0.585], ["N", 0.6698, 0.6736, 0.5862], ["N", 0.8348, 0.0016, 0.5852], ["N", 0.6702, 0.1694, 0.5863], ["N", 0.8366, 0.5034, 0.585], ["N", 0.0017, 0.8341, 0.5864], ["N", 0.0028, 0.3333, 0.5849], ["Ga", 0.1659, 0.6671, 0.5446], ["Ga", 0.3321, 0.999, 0.5449], ["Ga", 0.1657, 0.1662, 0.5438], ["Ga", 0.3338, 0.5006, 0.5442], ["Ga", 0.5004, 0.8339, 0.5446], ["Ga", 0.5, 0.3336, 0.5437], ["Ga", 0.6676, 0.6682, 0.5445], ["Ga", 0.8336, 0.0001, 0.5442], ["Ga", 0.6676, 0.1668, 0.5442], ["Ga", 0.8345, 0.5011, 0.5438], ["Ga", 0.0006, 0.8335, 0.5447], ["Ga", 0.0001, 0.3332, 0.5439], ["N", 0.0, 0.5, 0.5304], ["N", 0.1667, 0.8333, 0.5304], ["N", 0.0, 0.0, 0.5304], ["N", 0.1667, 0.3333, 0.5304], ["N", 0.3333, 0.6667, 0.5304], ["N", 0.3333, 0.1667, 0.5304], ["N", 0.5, 0.5, 0.5304], ["N", 0.6667, 0.8333, 0.5304], ["N", 0.5, 0.0, 0.5304], ["N", 0.6667, 0.3333, 0.5304], ["N", 0.8333, 0.6667, 0.5304], ["N", 0.8333, 0.1667, 0.5304], ["Ga", 0.0, 0.5, 0.4886], ["Ga", 0.1667, 0.8333, 0.4886], ["Ga", 0.0, 0.0, 0.4886], ["Ga", 0.1667, 0.3333, 0.4886], ["Ga", 0.3333, 0.6667, 0.4886], ["Ga", 0.3333, 0.1667, 0.4886], ["Ga", 0.5, 0.5, 0.4886], ["Ga", 0.6667, 0.8333, 0.4886], ["Ga", 0.5, 0.0, 0.4886], ["Ga", 0.6667, 0.3333, 0.4886], ["Ga", 0.8333, 0.6667, 0.4886], ["Ga", 0.8333, 0.1667, 0.4886], ["N", 0.1667, 0.6667, 0.4749], ["N", 0.3333, 1.0, 0.4749], ["N", 0.1667, 0.1667, 0.4749], ["N", 0.3333, 0.5, 0.4749], ["N", 0.5, 0.8333, 0.4749], ["N", 0.5, 0.3333, 0.4749], ["N", 0.6667, 0.6667, 0.4749], ["N", 0.8333, 1.0, 0.4749], ["N", 0.6667, 0.1667, 0.4749], ["N", 0.8333, 0.5, 0.4749], ["N", 0.0, 0.8333, 0.4749], ["N", 1.0, 0.3333, 0.4749], ["Ga", 0.1667, 0.6667, 0.4331], ["Ga", 0.3333, 1.0, 0.4331], ["Ga", 0.1667, 0.1667, 0.4331], ["Ga", 0.3333, 0.5, 0.4331], ["Ga", 0.5, 0.8333, 0.4331], ["Ga", 0.5, 0.3333, 0.4331], ["Ga", 0.6667, 0.6667, 0.4331], ["Ga", 0.8333, 1.0, 0.4331], ["Ga", 0.6667, 0.1667, 0.4331], ["Ga", 0.8333, 0.5, 0.4331], ["Ga", 0.0, 0.8333, 0.4331], ["Ga", 1.0, 0.3333, 0.4331], ["N", 0.0, 0.5, 0.4194], ["N", 0.1667, 0.8333, 0.4194], ["N", 0.0, 0.0, 0.4194], ["N", 0.1667, 0.3333, 0.4194], ["N", 0.3333, 0.6667, 0.4194], ["N", 0.3333, 0.1667, 0.4194], ["N", 0.5, 0.5, 0.4194], ["N", 0.6667, 0.8333, 0.4194], ["N", 0.5, 0.0, 0.4194], ["N", 0.6667, 0.3333, 0.4194], ["N", 0.8333, 0.6667, 0.4194], ["N", 0.8333, 0.1667, 0.4194], ["Ga", 0.0, 0.5, 0.3776], ["Ga", 0.1667, 0.8333, 0.3776], ["Ga", 0.0, 0.0, 0.3776], ["Ga", 0.1667, 0.3333, 0.3776], ["Ga", 0.3333, 0.6667, 0.3776], ["Ga", 0.3333, 0.1667, 0.3776], ["Ga", 0.5, 0.5, 0.3776], ["Ga", 0.6667, 0.8333, 0.3776], ["Ga", 0.5, 0.0, 0.3776], ["Ga", 0.6667, 0.3333, 0.3776], ["Ga", 0.8333, 0.6667, 0.3776], ["Ga", 0.8333, 0.1667, 0.3776], ["N", 0.1667, 0.6667, 0.3639], ["N", 0.3333, 1.0, 0.3639], ["N", 0.1667, 0.1667, 0.3639], ["N", 0.3333, 0.5, 0.3639], ["N", 0.5, 0.8333, 0.3639], ["N", 0.5, 0.3333, 0.3639], ["N", 0.6667, 0.6667, 0.3639], ["N", 0.8333, 1.0, 0.3639], ["N", 0.6667, 0.1667, 0.3639], ["N", 0.8333, 0.5, 0.3639], ["N", 0.0, 0.8333, 0.3639], ["N", 1.0, 0.3333, 0.3639], ["H", 0.3333, 1.0, 0.3421], ["H", 0.1667, 0.1667, 0.3421], ["H", 0.3333, 0.5, 0.3421], ["H", 0.5, 0.8333, 0.3421], ["H", 0.6667, 0.6667, 0.3421], ["H", 0.6667, 0.1667, 0.3421], ["H", 0.8333, 0.5, 0.3421], ["H", 0.0, 0.8333, 0.3421], ["H", 1.0, 0.3333, 0.3421], ["Ga", 0.0022, 0.4957, 0.0029], ["Ga", 0.1734, 0.8324, 0.9996], ["Ga", 0.9981, 0.9971, 0.9976], ["Ga", 0.1727, 0.3334, 0.997], ["Ga", 0.3367, 0.6647, 0.9973], ["Ga", 0.3403, 0.1676, 0.999], ["Ga", 0.5047, 0.4978, 0.0015], ["Ga", 0.6632, 0.8209, 0.9989], ["Ga", 0.5053, 0.9963, 1.0], ["Ga", 0.6733, 0.3282, 0.0025], ["Ga", 0.8359, 0.6634, 0.0007], ["Ga", 0.8358, 0.1647, 0.9989], ["N", 0.1704, 0.6655, 0.0138], ["N", 0.3382, 0.0001, 0.0127], ["N", 0.169, 0.1636, 0.0115], ["N", 0.3362, 0.4979, 0.0131], ["N", 0.501, 0.8295, 0.0137], ["N", 0.5042, 0.3305, 0.0141], ["N", 0.6705, 0.6599, 0.0152], ["N", 0.8327, 0.9958, 0.0123], ["N", 0.6704, 0.1602, 0.0146], ["N", 0.8354, 0.4979, 0.015], ["N", 0.0048, 0.8336, 0.012], ["N", 0.0046, 0.3275, 0.0133], ["Ga", 0.1681, 0.667, 0.0553], ["Ga", 0.3344, 0.0004, 0.055], ["Ga", 0.1666, 0.1666, 0.0542], ["Ga", 0.333, 0.5, 0.0548], ["Ga", 0.5, 0.8324, 0.055], ["Ga", 0.5002, 0.3331, 0.0557], ["Ga", 0.667, 0.6662, 0.056], ["Ga", 0.8331, 0.9992, 0.0544], ["Ga", 0.6672, 0.1651, 0.0559], ["Ga", 0.8334, 0.5001, 0.0562], ["Ga", 0.001, 0.8341, 0.0548], ["Ga", 0.0007, 0.3315, 0.0552], ["N", 0.0, 0.5, 0.0692], ["N", 0.1667, 0.8333, 0.0692], ["N", 0.0, 0.0, 0.0692], ["N", 0.1667, 0.3333, 0.0692], ["N", 0.3333, 0.6667, 0.0692], ["N", 0.3333, 0.1667, 0.0692], ["N", 0.5, 0.5, 0.0692], ["N", 0.6667, 0.8333, 0.0692], ["N", 0.5, 0.0, 0.0692], ["N", 0.6667, 0.3333, 0.0692], ["N", 0.8333, 0.6667, 0.0692], ["N", 0.8333, 0.1667, 0.0692], ["Ga", 0.0, 0.5, 0.111], ["Ga", 0.1667, 0.8333, 0.111], ["Ga", 0.0, 0.0, 0.111], ["Ga", 0.1667, 0.3333, 0.111], ["Ga", 0.3333, 0.6667, 0.111], ["Ga", 0.3333, 0.1667, 0.111], ["Ga", 0.5, 0.5, 0.111], ["Ga", 0.6667, 0.8333, 0.111], ["Ga", 0.5, 0.0, 0.111], ["Ga", 0.6667, 0.3333, 0.111], ["Ga", 0.8333, 0.6667, 0.111], ["Ga", 0.8333, 0.1667, 0.111], ["N", 0.1667, 0.6667, 0.1247], ["N", 0.3333, 1.0, 0.1247], ["N", 0.1667, 0.1667, 0.1247], ["N", 0.3333, 0.5, 0.1247], ["N", 0.5, 0.8333, 0.1247], ["N", 0.5, 0.3333, 0.1247], ["N", 0.6667, 0.6667, 0.1247], ["N", 0.8333, 1.0, 0.1247], ["N", 0.6667, 0.1667, 0.1247], ["N", 0.8333, 0.5, 0.1247], ["N", 0.0, 0.8333, 0.1247], ["N", 1.0, 0.3333, 0.1247], ["Ga", 0.1667, 0.6667, 0.1665], ["Ga", 0.3333, 1.0, 0.1665], ["Ga", 0.1667, 0.1667, 0.1665], ["Ga", 0.3333, 0.5, 0.1665], ["Ga", 0.5, 0.8333, 0.1665], ["Ga", 0.5, 0.3333, 0.1665], ["Ga", 0.6667, 0.6667, 0.1665], ["Ga", 0.8333, 1.0, 0.1665], ["Ga", 0.6667, 0.1667, 0.1665], ["Ga", 0.8333, 0.5, 0.1665], ["Ga", 0.0, 0.8333, 0.1665], ["Ga", 1.0, 0.3333, 0.1665], ["N", 0.0, 0.5, 0.1802], ["N", 0.1667, 0.8333, 0.1802], ["N", 0.0, 0.0, 0.1802], ["N", 0.1667, 0.3333, 0.1802], ["N", 0.3333, 0.6667, 0.1802], ["N", 0.3333, 0.1667, 0.1802], ["N", 0.5, 0.5, 0.1802], ["N", 0.6667, 0.8333, 0.1802], ["N", 0.5, 0.0, 0.1802], ["N", 0.6667, 0.3333, 0.1802], ["N", 0.8333, 0.6667, 0.1802], ["N", 0.8333, 0.1667, 0.1802], ["Ga", 0.0, 0.5, 0.222], ["Ga", 0.1667, 0.8333, 0.222], ["Ga", 0.0, 0.0, 0.222], ["Ga", 0.1667, 0.3333, 0.222], ["Ga", 0.3333, 0.6667, 0.222], ["Ga", 0.3333, 0.1667, 0.222], ["Ga", 0.5, 0.5, 0.222], ["Ga", 0.6667, 0.8333, 0.222], ["Ga", 0.5, 0.0, 0.222], ["Ga", 0.6667, 0.3333, 0.222], ["Ga", 0.8333, 0.6667, 0.222], ["Ga", 0.8333, 0.1667, 0.222], ["N", 0.1667, 0.6667, 0.2357], ["N", 0.3333, 1.0, 0.2357], ["N", 0.1667, 0.1667, 0.2357], ["N", 0.3333, 0.5, 0.2357], ["N", 0.5, 0.8333, 0.2357], ["N", 0.5, 0.3333, 0.2357], ["N", 0.6667, 0.6667, 0.2357], ["N", 0.8333, 1.0, 0.2357], ["N", 0.6667, 0.1667, 0.2357], ["N", 0.8333, 0.5, 0.2357], ["N", 0.0, 0.8333, 0.2357], ["N", 1.0, 0.3333, 0.2357], ["H", 0.3333, 1.0, 0.2575], ["H", 0.1667, 0.1667, 0.2575], ["H", 0.3333, 0.5, 0.2575], ["H", 0.5, 0.8333, 0.2575], ["H", 0.6667, 0.6667, 0.2575], ["H", 0.6667, 0.1667, 0.2575], ["H", 0.8333, 0.5, 0.2575], ["H", 0.0, 0.8333, 0.2575], ["H", 1.0, 0.3333, 0.2575], ["N", 0.2665, 0.6899, 0.8487], ["O", 0.6394, 0.4615, 0.9211], ["O", 0.9247, 0.3785, 0.7852], ["O", 0.7095, 0.5347, 0.8692], ["O", 0.213, 0.9332, 0.7447], ["O", 0.403, 0.0104, 0.7005], ["O", 0.3228, 0.5737, 0.7388], ["Al", 0.8463, 0.0035, 0.6578], ["Al", 0.3625, 0.5192, 0.9452], ["O", 0.704, 0.2011, 0.8115], ["Al", 0.5327, 0.3206, 0.945], ["O", 0.108, 0.8191, 0.802], ["Al", 0.6529, 0.1417, 0.9419], ["O", 0.4969, 0.6253, 0.7911], ["N", 0.1846, 0.1581, 0.7797], ["N", 0.8594, 0.1713, 0.6406], ["Al", 0.1387, 0.2476, 0.8058], ["In", 0.9641, 0.8103, 0.6667], ["O", 0.188, 0.4285, 0.7947], ["In", 0.5918, 0.6391, 0.8823], ["In", 0.5033, 0.105, 0.8281], ["Al", 0.9572, 0.6433, 0.7393], ["In", 0.0592, 0.9449, 0.7723], ["In", 0.6228, 0.3972, 0.7188], ["O", 0.9714, 0.9774, 0.6384], ["In", 0.3813, 0.2323, 0.766], ["O", 0.3613, 0.1931, 0.9588], ["In", 0.6293, 0.701, 0.6964], ["O", 0.7325, 0.788, 0.8358], ["O", 0.8288, 0.9172, 0.7867], ["O", 0.821, 0.644, 0.639], ["O", 0.5116, 0.3159, 0.6802], ["O", 0.9717, 0.0074, 0.7345], ["O", 0.1353, 0.806, 0.6427], ["Al", 0.893, 0.2469, 0.8757], ["In", 0.7288, 0.3743, 0.7827], ["Al", 0.858, 0.9767, 0.8278], ["In", 0.3501, 0.5924, 0.8221], ["Al", 0.8009, 0.931, 0.7492], ["O", 0.7082, 0.5679, 0.6896], ["O", 0.806, 0.3297, 0.8903], ["O", 0.8411, 0.6556, 0.9602], ["In", 0.5709, 0.0564, 0.7296], ["Al", 0.0273, 0.3271, 0.6551], ["O", 0.5544, 0.2017, 0.9178], ["Al", 0.8914, 0.2079, 0.718], ["Al", 0.6881, 0.6369, 0.9421], ["O", 0.9726, 0.4793, 0.9644], ["Al", 0.218, 0.4302, 0.7119], ["N", 0.6591, 0.7735, 0.9611], ["N", 0.3394, 0.6647, 0.9569], ["O", 0.5278, 0.5058, 0.638], ["O", 0.2261, 0.2746, 0.7034], ["Al", 0.1578, 0.072, 0.8568], ["In", 0.7262, 0.6985, 0.7888], ["Al", 0.3863, 0.7402, 0.7201], ["O", 0.3387, 0.8606, 0.9075], ["O", 0.9532, 0.1553, 0.8115], ["O", 0.7527, 0.7515, 0.9108], ["O", 0.9947, 0.9561, 0.8428], ["In", 0.79, 0.9439, 0.9377], ["N", 0.1924, 0.3494, 0.9552], ["O", 0.9028, 0.7464, 0.7581], ["O", 0.5332, 0.2624, 0.864], ["In", 0.2632, 0.3474, 0.8811], ["O", 0.747, 0.2231, 0.7016], ["Al", 0.6522, 0.9811, 0.879], ["O", 0.6454, 0.7436, 0.7427], ["O", 0.9573, 0.1467, 0.6883], ["O", 0.5005, 0.2658, 0.8032], ["In", 0.3507, 0.3744, 0.6638], ["O", 0.9692, 0.3627, 0.8458], ["Al", 0.6673, 0.4931, 0.6546], ["O", 0.5075, 0.9945, 0.8657], ["O", 0.3212, 0.685, 0.6384], ["In", 0.8684, 0.7069, 0.8434], ["In", 0.7075, 0.2089, 0.6583], ["Al", 0.0804, 0.0996, 0.7056], ["O", 0.051, 0.3439, 0.7355], ["O", 0.1742, 0.338, 0.6379], ["O", 0.6516, 0.2872, 0.9642], ["O", 0.5436, 0.7984, 0.8799], ["O", 0.2705, 0.0009, 0.8507], ["O", 0.373, 0.9061, 0.8109], ["In", 0.2602, 0.8199, 0.7736], ["In", 0.3834, 0.0751, 0.8918], ["O", 0.822, 0.1691, 0.9583], ["In", 0.0244, 0.3688, 0.9366], ["O", 0.8201, 0.8676, 0.6834], ["O", 0.111, 0.4444, 0.6844], ["O", 0.5069, 0.0364, 0.6414], ["O", 0.5045, 0.9874, 0.959], ["Al", 0.6686, 0.3695, 0.8911], ["O", 0.1939, 0.8253, 0.9592], ["O", 0.3157, 0.1918, 0.6369], ["O", 0.0262, 0.7246, 0.7038], ["O", 0.5562, 0.2232, 0.7483], ["O", 0.0679, 0.5592, 0.9116], ["O", 0.4023, 0.5483, 0.6906], ["O", 0.8089, 0.4735, 0.7411], ["O", 0.4939, 0.4403, 0.747], ["O", 0.9936, 0.0086, 0.9569], ["Al", 0.2059, 0.8311, 0.8331], ["O", 0.202, 0.2385, 0.8409], ["O", 0.1014, 0.6214, 0.7554], ["O", 0.0505, 0.7264, 0.8569], ["O", 0.8049, 0.0714, 0.8585], ["O", 0.7645, 0.0654, 0.7398], ["O", 0.7047, 0.0508, 0.9132], ["O", 0.4345, 0.8589, 0.7486], ["O", 0.6824, 0.3562, 0.6371], ["Al", 0.8835, 0.2672, 0.8145], ["In", 0.0631, 0.5531, 0.8681], ["In", 0.012, 0.6555, 0.9419], ["Al", 0.3904, 0.8077, 0.8761], ["Al", 0.4775, 0.587, 0.7549], ["In", 0.3693, 0.1044, 0.6677], ["O", 0.2667, 0.7526, 0.6975], ["N", 0.7458, 0.5435, 0.8092], ["Al", 0.3521, 0.8281, 0.9447], ["In", 0.4816, 0.8466, 0.6587], ["O", 0.4338, 0.5009, 0.8507], ["In", 0.1765, 0.1601, 0.9377], ["In", 0.5619, 0.4228, 0.8343], ["O", 0.6705, 0.8802, 0.6396], ["O", 0.5067, 0.4872, 0.9603], ["O", 0.9998, 0.4658, 0.6382], ["O", 0.3942, 0.5126, 0.9079], ["O", 0.153, 0.9973, 0.6895], ["Al", 0.0813, 0.4544, 0.7664], ["N", 0.2257, 0.1405, 0.8947], ["Al", 0.2095, 0.8826, 0.709], ["O", 0.5442, 0.839, 0.6992], ["O", 0.0448, 0.2883, 0.8962], ["In", 0.1365, 0.6321, 0.6646]]}, "structure_after_r2scan": {"lattice_angstrom": [[9.567, 5.524, 0.0], [-9.567, 5.524, 0.0], [0.0, 0.0, 46.793]], "sites_fractional": [["Ga", 0.9964, 0.4966, 0.5992], ["Ga", 0.1595, 0.8298, 0.6026], ["Ga", 0.9983, 0.0012, 0.5998], ["Ga", 0.1673, 0.3344, 0.5986], ["Ga", 0.3291, 0.6684, 0.5992], ["Ga", 0.3298, 0.1719, 0.5987], ["Ga", 0.503, 0.5054, 0.5988], ["Ga", 0.6677, 0.8411, 0.6003], ["Ga", 0.4993, 0.0087, 0.5996], ["Ga", 0.6679, 0.34, 0.5975], ["Ga", 0.8331, 0.6691, 0.5999], ["Ga", 0.8373, 0.1687, 0.5999], ["N", 0.1622, 0.6672, 0.5863], ["N", 0.3281, 0.0, 0.5877], ["N", 0.1628, 0.1669, 0.585], ["N", 0.335, 0.5041, 0.5862], ["N", 0.4981, 0.8388, 0.587], ["N", 0.4994, 0.3363, 0.585], ["N", 0.6682, 0.6742, 0.5862], ["N", 0.8329, 0.0023, 0.5852], ["N", 0.6682, 0.1707, 0.5864], ["N", 0.835, 0.5043, 0.5851], ["N", 0.9997, 0.8347, 0.5865], ["N", 0.001, 0.3342, 0.585], ["Ga", 0.1656, 0.667, 0.5445], ["Ga", 0.3318, 0.9992, 0.5449], ["Ga", 0.1654, 0.1663, 0.5438], ["Ga", 0.3335, 0.5005, 0.5442], ["Ga", 0.5002, 0.8341, 0.5446], ["Ga", 0.4998, 0.3337, 0.5437], ["Ga", 0.6675, 0.6683, 0.5444], ["Ga", 0.8335, 0.0003, 0.5441], ["Ga", 0.6674, 0.167, 0.5442], ["Ga", 0.8343, 0.5012, 0.5438], ["Ga", 0.0003, 0.8335, 0.5447], ["Ga", 0.0001, 0.3333, 0.5439], ["N", 0.0, 0.5, 0.5304], ["N", 0.1667, 0.8333, 0.5304], ["N", 0.0, 0.0, 0.5304], ["N", 0.1667, 0.3333, 0.5304], ["N", 0.3333, 0.6667, 0.5304], ["N", 0.3333, 0.1667, 0.5304], ["N", 0.5, 0.5, 0.5304], ["N", 0.6667, 0.8333, 0.5304], ["N", 0.5, 0.0, 0.5304], ["N", 0.6667, 0.3333, 0.5304], ["N", 0.8333, 0.6667, 0.5304], ["N", 0.8333, 0.1667, 0.5304], ["Ga", 0.0, 0.5, 0.4886], ["Ga", 0.1667, 0.8333, 0.4886], ["Ga", 0.0, 0.0, 0.4886], ["Ga", 0.1667, 0.3333, 0.4886], ["Ga", 0.3333, 0.6667, 0.4886], ["Ga", 0.3333, 0.1667, 0.4886], ["Ga", 0.5, 0.5, 0.4886], ["Ga", 0.6667, 0.8333, 0.4886], ["Ga", 0.5, 0.0, 0.4886], ["Ga", 0.6667, 0.3333, 0.4886], ["Ga", 0.8333, 0.6667, 0.4886], ["Ga", 0.8333, 0.1667, 0.4886], ["N", 0.1667, 0.6667, 0.4749], ["N", 0.3333, 1.0, 0.4749], ["N", 0.1667, 0.1667, 0.4749], ["N", 0.3333, 0.5, 0.4749], ["N", 0.5, 0.8333, 0.4749], ["N", 0.5, 0.3333, 0.4749], ["N", 0.6667, 0.6667, 0.4749], ["N", 0.8333, 1.0, 0.4749], ["N", 0.6667, 0.1667, 0.4749], ["N", 0.8333, 0.5, 0.4749], ["N", 0.0, 0.8333, 0.4749], ["N", 1.0, 0.3333, 0.4749], ["Ga", 0.1667, 0.6667, 0.4331], ["Ga", 0.3333, 1.0, 0.4331], ["Ga", 0.1667, 0.1667, 0.4331], ["Ga", 0.3333, 0.5, 0.4331], ["Ga", 0.5, 0.8333, 0.4331], ["Ga", 0.5, 0.3333, 0.4331], ["Ga", 0.6667, 0.6667, 0.4331], ["Ga", 0.8333, 1.0, 0.4331], ["Ga", 0.6667, 0.1667, 0.4331], ["Ga", 0.8333, 0.5, 0.4331], ["Ga", 0.0, 0.8333, 0.4331], ["Ga", 1.0, 0.3333, 0.4331], ["N", 0.0, 0.5, 0.4194], ["N", 0.1667, 0.8333, 0.4194], ["N", 0.0, 0.0, 0.4194], ["N", 0.1667, 0.3333, 0.4194], ["N", 0.3333, 0.6667, 0.4194], ["N", 0.3333, 0.1667, 0.4194], ["N", 0.5, 0.5, 0.4194], ["N", 0.6667, 0.8333, 0.4194], ["N", 0.5, 0.0, 0.4194], ["N", 0.6667, 0.3333, 0.4194], ["N", 0.8333, 0.6667, 0.4194], ["N", 0.8333, 0.1667, 0.4194], ["Ga", 0.0, 0.5, 0.3776], ["Ga", 0.1667, 0.8333, 0.3776], ["Ga", 0.0, 0.0, 0.3776], ["Ga", 0.1667, 0.3333, 0.3776], ["Ga", 0.3333, 0.6667, 0.3776], ["Ga", 0.3333, 0.1667, 0.3776], ["Ga", 0.5, 0.5, 0.3776], ["Ga", 0.6667, 0.8333, 0.3776], ["Ga", 0.5, 0.0, 0.3776], ["Ga", 0.6667, 0.3333, 0.3776], ["Ga", 0.8333, 0.6667, 0.3776], ["Ga", 0.8333, 0.1667, 0.3776], ["N", 0.1667, 0.6667, 0.3639], ["N", 0.3333, 1.0, 0.3639], ["N", 0.1667, 0.1667, 0.3639], ["N", 0.3333, 0.5, 0.3639], ["N", 0.5, 0.8333, 0.3639], ["N", 0.5, 0.3333, 0.3639], ["N", 0.6667, 0.6667, 0.3639], ["N", 0.8333, 1.0, 0.3639], ["N", 0.6667, 0.1667, 0.3639], ["N", 0.8333, 0.5, 0.3639], ["N", 0.0, 0.8333, 0.3639], ["N", 1.0, 0.3333, 0.3639], ["H", 0.3333, 1.0, 0.3421], ["H", 0.1667, 0.1667, 0.3421], ["H", 0.3333, 0.5, 0.3421], ["H", 0.5, 0.8333, 0.3421], ["H", 0.6667, 0.6667, 0.3421], ["H", 0.6667, 0.1667, 0.3421], ["H", 0.8333, 0.5, 0.3421], ["H", 0.0, 0.8333, 0.3421], ["H", 1.0, 0.3333, 0.3421], ["Ga", 0.9986, 0.4956, 0.0014], ["Ga", 0.1709, 0.8337, 0.0001], ["Ga", 0.9974, 0.9997, 0.9979], ["Ga", 0.1732, 0.3363, 0.9969], ["Ga", 0.3319, 0.6657, 0.9972], ["Ga", 0.3396, 0.169, 0.9986], ["Ga", 0.505, 0.4984, 0.0025], ["Ga", 0.6596, 0.82, 0.9986], ["Ga", 0.5029, 0.9977, 0.0], ["Ga", 0.6709, 0.3281, 0.0032], ["Ga", 0.8346, 0.6654, 0.002], ["Ga", 0.8305, 0.1608, 0.0002], ["N", 0.1667, 0.6651, 0.0137], ["N", 0.3363, 0.0016, 0.0128], ["N", 0.169, 0.1662, 0.0114], ["N", 0.3367, 0.5014, 0.0131], ["N", 0.4974, 0.8295, 0.0133], ["N", 0.5024, 0.3309, 0.0145], ["N", 0.6693, 0.6619, 0.0155], ["N", 0.8305, 0.9928, 0.013], ["N", 0.6665, 0.1604, 0.0155], ["N", 0.8344, 0.4986, 0.0149], ["N", 0.0039, 0.8358, 0.0125], ["N", 0.0025, 0.3285, 0.0127], ["Ga", 0.1676, 0.6667, 0.0552], ["Ga", 0.3342, 0.0008, 0.055], ["Ga", 0.1668, 0.1669, 0.0542], ["Ga", 0.333, 0.5007, 0.0549], ["Ga", 0.4995, 0.8325, 0.0548], ["Ga", 0.4997, 0.3328, 0.0559], ["Ga", 0.667, 0.6668, 0.0563], ["Ga", 0.8327, 0.9985, 0.0547], ["Ga", 0.6664, 0.1649, 0.0563], ["Ga", 0.8337, 0.5002, 0.0562], ["Ga", 0.0011, 0.8347, 0.055], ["Ga", 0.0007, 0.3321, 0.0548], ["N", 0.0, 0.5, 0.0692], ["N", 0.1667, 0.8333, 0.0692], ["N", 0.0, 0.0, 0.0692], ["N", 0.1667, 0.3333, 0.0692], ["N", 0.3333, 0.6667, 0.0692], ["N", 0.3333, 0.1667, 0.0692], ["N", 0.5, 0.5, 0.0692], ["N", 0.6667, 0.8333, 0.0692], ["N", 0.5, 0.0, 0.0692], ["N", 0.6667, 0.3333, 0.0692], ["N", 0.8333, 0.6667, 0.0692], ["N", 0.8333, 0.1667, 0.0692], ["Ga", 0.0, 0.5, 0.111], ["Ga", 0.1667, 0.8333, 0.111], ["Ga", 0.0, 0.0, 0.111], ["Ga", 0.1667, 0.3333, 0.111], ["Ga", 0.3333, 0.6667, 0.111], ["Ga", 0.3333, 0.1667, 0.111], ["Ga", 0.5, 0.5, 0.111], ["Ga", 0.6667, 0.8333, 0.111], ["Ga", 0.5, 0.0, 0.111], ["Ga", 0.6667, 0.3333, 0.111], ["Ga", 0.8333, 0.6667, 0.111], ["Ga", 0.8333, 0.1667, 0.111], ["N", 0.1667, 0.6667, 0.1247], ["N", 0.3333, 1.0, 0.1247], ["N", 0.1667, 0.1667, 0.1247], ["N", 0.3333, 0.5, 0.1247], ["N", 0.5, 0.8333, 0.1247], ["N", 0.5, 0.3333, 0.1247], ["N", 0.6667, 0.6667, 0.1247], ["N", 0.8333, 1.0, 0.1247], ["N", 0.6667, 0.1667, 0.1247], ["N", 0.8333, 0.5, 0.1247], ["N", 0.0, 0.8333, 0.1247], ["N", 1.0, 0.3333, 0.1247], ["Ga", 0.1667, 0.6667, 0.1665], ["Ga", 0.3333, 1.0, 0.1665], ["Ga", 0.1667, 0.1667, 0.1665], ["Ga", 0.3333, 0.5, 0.1665], ["Ga", 0.5, 0.8333, 0.1665], ["Ga", 0.5, 0.3333, 0.1665], ["Ga", 0.6667, 0.6667, 0.1665], ["Ga", 0.8333, 1.0, 0.1665], ["Ga", 0.6667, 0.1667, 0.1665], ["Ga", 0.8333, 0.5, 0.1665], ["Ga", 0.0, 0.8333, 0.1665], ["Ga", 1.0, 0.3333, 0.1665], ["N", 0.0, 0.5, 0.1802], ["N", 0.1667, 0.8333, 0.1802], ["N", 0.0, 0.0, 0.1802], ["N", 0.1667, 0.3333, 0.1802], ["N", 0.3333, 0.6667, 0.1802], ["N", 0.3333, 0.1667, 0.1802], ["N", 0.5, 0.5, 0.1802], ["N", 0.6667, 0.8333, 0.1802], ["N", 0.5, 0.0, 0.1802], ["N", 0.6667, 0.3333, 0.1802], ["N", 0.8333, 0.6667, 0.1802], ["N", 0.8333, 0.1667, 0.1802], ["Ga", 0.0, 0.5, 0.222], ["Ga", 0.1667, 0.8333, 0.222], ["Ga", 0.0, 0.0, 0.222], ["Ga", 0.1667, 0.3333, 0.222], ["Ga", 0.3333, 0.6667, 0.222], ["Ga", 0.3333, 0.1667, 0.222], ["Ga", 0.5, 0.5, 0.222], ["Ga", 0.6667, 0.8333, 0.222], ["Ga", 0.5, 0.0, 0.222], ["Ga", 0.6667, 0.3333, 0.222], ["Ga", 0.8333, 0.6667, 0.222], ["Ga", 0.8333, 0.1667, 0.222], ["N", 0.1667, 0.6667, 0.2357], ["N", 0.3333, 1.0, 0.2357], ["N", 0.1667, 0.1667, 0.2357], ["N", 0.3333, 0.5, 0.2357], ["N", 0.5, 0.8333, 0.2357], ["N", 0.5, 0.3333, 0.2357], ["N", 0.6667, 0.6667, 0.2357], ["N", 0.8333, 1.0, 0.2357], ["N", 0.6667, 0.1667, 0.2357], ["N", 0.8333, 0.5, 0.2357], ["N", 0.0, 0.8333, 0.2357], ["N", 1.0, 0.3333, 0.2357], ["H", 0.3333, 1.0, 0.2575], ["H", 0.1667, 0.1667, 0.2575], ["H", 0.3333, 0.5, 0.2575], ["H", 0.5, 0.8333, 0.2575], ["H", 0.6667, 0.6667, 0.2575], ["H", 0.6667, 0.1667, 0.2575], ["H", 0.8333, 0.5, 0.2575], ["H", 0.0, 0.8333, 0.2575], ["H", 1.0, 0.3333, 0.2575], ["N", 0.265, 0.7041, 0.8493], ["O", 0.6504, 0.4761, 0.9218], ["O", 0.917, 0.3828, 0.7844], ["O", 0.7102, 0.5536, 0.8692], ["O", 0.2078, 0.939, 0.7448], ["O", 0.3984, 0.0172, 0.7014], ["O", 0.3201, 0.5825, 0.7382], ["Al", 0.8438, 0.0064, 0.6575], ["Al", 0.3895, 0.5384, 0.9464], ["O", 0.7002, 0.2142, 0.8127], ["Al", 0.5386, 0.3316, 0.9453], ["O", 0.1035, 0.8285, 0.8022], ["Al", 0.647, 0.1439, 0.943], ["O", 0.4928, 0.6336, 0.7912], ["N", 0.1825, 0.1674, 0.7805], ["N", 0.856, 0.1728, 0.6407], ["Al", 0.1362, 0.2603, 0.8059], ["In", 0.9603, 0.8134, 0.6667], ["O", 0.1839, 0.44, 0.7943], ["In", 0.6041, 0.6687, 0.881], ["In", 0.4973, 0.1183, 0.8282], ["Al", 0.9534, 0.651, 0.7392], ["In", 0.0571, 0.9554, 0.7724], ["In", 0.6187, 0.4033, 0.7189], ["O", 0.9691, 0.98, 0.6384], ["In", 0.3779, 0.2415, 0.7663], ["O", 0.3636, 0.2006, 0.9584], ["In", 0.6266, 0.7071, 0.6962], ["O", 0.7317, 0.805, 0.8384], ["O", 0.8236, 0.9236, 0.7871], ["O", 0.8177, 0.6466, 0.6391], ["O", 0.5089, 0.3204, 0.6804], ["O", 0.9693, 0.0174, 0.7348], ["O", 0.1326, 0.8084, 0.6427], ["Al", 0.9056, 0.2731, 0.876], ["In", 0.7243, 0.3843, 0.7832], ["Al", 0.8578, 0.9898, 0.8283], ["In", 0.3459, 0.6072, 0.8219], ["Al", 0.7983, 0.9408, 0.7495], ["O", 0.7044, 0.5731, 0.6896], ["O", 0.8225, 0.367, 0.8876], ["O", 0.8373, 0.6661, 0.9618], ["In", 0.5672, 0.0645, 0.7298], ["Al", 0.0236, 0.3288, 0.6554], ["O", 0.5606, 0.2159, 0.9177], ["Al", 0.8888, 0.2144, 0.718], ["Al", 0.6911, 0.6477, 0.9416], ["O", 0.9766, 0.4893, 0.9625], ["Al", 0.2173, 0.4369, 0.7117], ["N", 0.6414, 0.77, 0.9602], ["N", 0.3219, 0.6599, 0.9556], ["O", 0.5238, 0.508, 0.638], ["O", 0.2235, 0.2795, 0.7039], ["Al", 0.1598, 0.0893, 0.8566], ["In", 0.7234, 0.7046, 0.7867], ["Al", 0.3819, 0.7494, 0.7199], ["O", 0.3411, 0.8802, 0.9076], ["O", 0.9496, 0.1647, 0.8111], ["O", 0.7607, 0.7688, 0.9115], ["O", 0.9974, 0.9723, 0.8422], ["In", 0.7802, 0.9534, 0.9397], ["N", 0.2122, 0.3652, 0.9559], ["O", 0.9012, 0.7555, 0.758], ["O", 0.5335, 0.2814, 0.8647], ["In", 0.2728, 0.3688, 0.8811], ["O", 0.7438, 0.2287, 0.7015], ["Al", 0.6556, 0.003, 0.8791], ["O", 0.6421, 0.7514, 0.7428], ["O", 0.9545, 0.1532, 0.6883], ["O", 0.4971, 0.2808, 0.8036], ["In", 0.3472, 0.377, 0.6638], ["O", 0.9744, 0.3774, 0.8442], ["Al", 0.6628, 0.4957, 0.6548], ["O", 0.5091, 0.012, 0.8654], ["O", 0.3191, 0.6863, 0.6384], ["In", 0.8688, 0.7219, 0.8423], ["In", 0.7054, 0.2121, 0.6581], ["Al", 0.0771, 0.1053, 0.7054], ["O", 0.048, 0.3511, 0.7353], ["O", 0.1698, 0.3388, 0.6381], ["O", 0.6515, 0.2912, 0.9649], ["O", 0.5457, 0.8196, 0.8812], ["O", 0.2713, 0.016, 0.8507], ["O", 0.3693, 0.9185, 0.8106], ["In", 0.2556, 0.827, 0.7738], ["In", 0.386, 0.0938, 0.8923], ["O", 0.7891, 0.1365, 0.962], ["In", 0.1113, 0.4631, 0.9358], ["O", 0.8182, 0.8737, 0.6837], ["O", 0.109, 0.4489, 0.6843], ["O", 0.5044, 0.039, 0.6416], ["O", 0.4928, 0.9883, 0.9592], ["Al", 0.6749, 0.3904, 0.8907], ["O", 0.1868, 0.8285, 0.9598], ["O", 0.3136, 0.1947, 0.6369], ["O", 0.0212, 0.7312, 0.7041], ["O", 0.5521, 0.2304, 0.7489], ["O", 0.0876, 0.6098, 0.9104], ["O", 0.4001, 0.551, 0.6906], ["O", 0.8035, 0.4825, 0.7416], ["O", 0.4926, 0.45, 0.7475], ["O", 0.9917, 0.0184, 0.9575], ["Al", 0.2036, 0.8445, 0.8333], ["O", 0.2025, 0.2553, 0.8409], ["O", 0.0958, 0.6284, 0.7557], ["O", 0.0488, 0.7415, 0.8568], ["O", 0.8128, 0.0943, 0.8597], ["O", 0.7608, 0.0737, 0.7401], ["O", 0.7071, 0.0709, 0.9132], ["O", 0.4303, 0.8666, 0.7486], ["O", 0.6782, 0.3587, 0.6372], ["Al", 0.8794, 0.2761, 0.8145], ["In", 0.0554, 0.5643, 0.8676], ["In", 0.9994, 0.6674, 0.9416], ["Al", 0.3911, 0.8257, 0.8761], ["Al", 0.4726, 0.5949, 0.755], ["In", 0.3683, 0.1079, 0.6675], ["O", 0.2608, 0.7583, 0.6974], ["N", 0.7434, 0.5558, 0.8093], ["Al", 0.3421, 0.8337, 0.9442], ["In", 0.4807, 0.8488, 0.6581], ["O", 0.4338, 0.5208, 0.8509], ["In", 0.1759, 0.1715, 0.938], ["In", 0.5596, 0.4393, 0.8347], ["O", 0.6689, 0.8819, 0.6395], ["O", 0.5172, 0.4913, 0.9615], ["O", 0.9958, 0.4671, 0.6384], ["O", 0.4121, 0.5297, 0.9089], ["O", 0.1488, 0.0027, 0.6895], ["Al", 0.075, 0.4609, 0.7662], ["N", 0.2267, 0.158, 0.8946], ["Al", 0.2041, 0.8886, 0.7091], ["O", 0.5395, 0.8436, 0.6991], ["O", 0.0698, 0.343, 0.895], ["In", 0.135, 0.6353, 0.6641]]}, "definitions": "The barrier for holes is the channel's valence edge less the insulator's, and that for electrons is the insulator's conduction edge less the channel's. By our own rule, the glass's valence edge passes over one filled level for every 20 anions, which in oxides usually puts it 0.2 to 0.7 eV under the highest, and with nitrogen can put it further. Its conduction edge passes over up to as many empty levels that are spread over fewer than ten atoms.", "notes_on_the_results": {"known_limit": "Against 12 measured cases on GaN and SiC, ten of this method's conduction edges were within about 0.8 eV, as often high as low. MgO's was about 3 eV too low, and that of an oxide of Al and Ti 1.5 eV too high. So a change in the barrier for electrons between insulators was no better than predicting none. "}, "run_times": ["r²SCAN and HSE06 on the channel's crystal (4 atoms): 11 s on 16 vCPUs (Intel Xeon).", "melt, quench and vibrations of the glass with PET-MAD, 6 runs (121 atoms): 1,070 to 2,894 s each on 4 vCPUs (AMD EPYC, Intel Xeon).", "r²SCAN relaxation of the glass in the DFT code, 6 runs (121 atoms): 257 to 461 s each on 16 vCPUs (Intel Xeon).", "levels of the glass in the DFT code, once with HSE06 and twice with dielectric-dependent PBE0, 6 runs (121 atoms): 355 to 848 s each on 16 vCPUs (Intel Xeon).", "melt and quench of the insulator on the channel with PET-MAD, 10 runs (303 atoms): 591 to 1,480 s each on 16 vCPUs (AMD EPYC, Intel Xeon).", "r²SCAN relaxation of the stack in the DFT code, 10 runs (393 atoms): 342 to 1,116 s each on 16 vCPUs (Intel Xeon)."]}